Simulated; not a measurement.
{"formula": "Nb2MnPt3", "space_group": "Cmmm", "property": "orbital make-up of the electronic states", "method": {"name": "r²SCAN, with Löwdin's projections of the states", "program": "our DFT code", "known_error": "In our tests on 61 crystals, our DFT code and VASP agreed within 0.05 eV on a centre and 1 point on a share nine times in ten, but another choice of orbitals often changes a share by 10 to 60% of itself, and typically moves a centre by 0.1 eV, or by 0.3 for an early metal's d and 0.7 for a metal's p."}, "notes": ["Our DFT code projects the states on free atoms' orbitals, made orthogonal by Löwdin's method, and our own script averages over energy, so counts and shares are approximate.", "A shell's centre is the mean energy of the middle 80% of its filled states, over all its element's atoms, and its marks are the means around their 10% and 90% points. Its count includes its share of the bonds, so a formally empty shell has one too.", "Energies are from the Fermi level, and states are counted down to −12 eV, or −17 for Nb 4d. A shell may have gaps between its marks, so its centre is a mean and needn't be a level. Weight in a distant band can pull a mark far out, and the centre too.", "Densities of states are of both spins, and are converged to about 5%, except beside narrow peaks and in dips. Those at the Fermi level are averaged over about 0.1 eV, so beside a steep edge they take in its tail.", "The rest of the states lies in shells that aren't named, such as most elements' outer s, or in no orbital, as between the atoms. Most metals' empty p shells aren't projected on, so their neighbours' counts and shares take in part of that weight.", "These states are calculated without spin–orbit coupling, which would split Pt 5d.", "The remaining notes are on the crystal's structure and ground state.", "r²SCAN can give a metal moments that are too large, or that the real one lacks, and can choose the wrong order."], "structure": {"cell": {"a": 3.956, "b": 11.855, "c": 4.007}, "sites": [["Nb", "4i", 0, 0.334, 0], ["Mn", "2a", 0, 0, 0], ["Pt", "2c", 0.5, 0, 0.5], ["Pt", "4j", 0, 0.1655, 0.5]], "relaxed_in": "r²SCAN", "starting_structure": "a calculated one from the Alexandria database"}, "values": {"filled_shells": {"Nb 4d": {"electrons_per_atom": 4.3, "centre_eV": -2.76, "lower_mark_eV": -6.0, "upper_mark_eV": -0.4}, "Mn 3d": {"electrons_per_atom": 5.6, "centre_eV": -2.82, "lower_mark_eV": -5.0, "upper_mark_eV": -0.9}, "Pt 5d": {"electrons_per_atom": 8.9, "centre_eV": -4.15, "lower_mark_eV": -6.0, "upper_mark_eV": -1.9}}, "states_at_the_fermi_level_per_eV_per_atom": 0.58, "mean_states_per_eV_per_atom_in_ranges_from_the_fermi_level": {"−1.5 to 0 eV": 0.74, "−0.3 to 0 eV": 0.58, "0 to 0.3 eV": 0.56, "0 to 1.5 eV": 0.76}, "shares_at_the_fermi_level_percent": {"Nb 4d": 49, "Pt 5d": 26, "Mn 3d": 12, "the rest": 12}, "states_at_the_fermi_level_per_eV_per_atom_of_its_element": {"Nb 4d": 0.86, "Mn 3d": 0.43, "Pt 5d": 0.31}}, "ground_state": {"method": "r²SCAN", "program": "our DFT code", "energy_above_hull_meV_per_atom": 106, "magnetic_order": "antiferromagnetic"}, "notes_on_the_results": {"notes": ["Within 1.5 eV of the Fermi level the density of states, per eV and atom and averaged over about 0.1 eV, is highest (1.11) at −0.65 eV. Within 1.5 eV of the Fermi level it is lowest (0.53) at +0.20 eV."]}, "run_times": {"this_property": ["Our DFT code, r²SCAN single point with density of states (12 atoms, 243 k-points, 1,632-point k-mesh for the density of states, spin-polarised): 2.2 min on 16 vCPUs (Intel Xeon)."]}}